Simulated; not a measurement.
{"formula": "MoSeBr3", "space_group": "P2/c", "property": "magnetic ground state among collinear orders", "method": {"name": "r²SCAN+U+rVV10 (U = 2.7 eV on Mo)", "program": "dft", "known_error": "On oxides and halides with a U in our tests, it told rightly whether a magnet has a net moment or is an antiferromagnet in 158 of 184, missed measured ordered moments by 0.3 μB on average, and gave an order to 10 of 11 that really have none. Its competing phases and elements may have used any of our builds. Put on one zero, their energies agreed within 0.13 meV per atom in nine of ten, but about one magnetic run in fifty ended in another state."}, "notes": ["The moments are spins alone, and a site's is that within a sphere whose radius is about 0.4 of its atom's shortest bond. That holds only a third to three quarters of a 4d or 5d ion's spin."], "caution": "Some of these results are doubtful; see the notes after them.", "values": {"magnetic_order": "antiferromagnetic", "kind_of_order_is_decided_in_this_method": true, "net_moment_μB_per_formula_unit": 0.0, "site_moments_μB": {"Mo": [1.68, -1.68]}, "list_of_orders_from_another_structure_or_filling": [{"order": "the ground state's order (spins opposed in all of the Mo–Mo pairs at 3.00 Å, none at 4.00 Å, all at 5.85 Å and all at 6.27 Å)", "energy_meV_per_magnetic_atom": -416}, {"order": "spins opposed in all of the Mo–Mo pairs at 3.00 Å, none at 4.00 Å, none at 5.85 Å and all at 6.27 Å", "energy_meV_per_magnetic_atom": -416}, {"order": "spins opposed in all of the Mo–Mo pairs at 3.00 Å, none at 4.00 Å, all at 5.85 Å and none at 6.27 Å", "energy_meV_per_magnetic_atom": -414}, {"order": "spins opposed in all of the Mo–Mo pairs at 3.00 Å, all at 4.00 Å, all at 5.85 Å and all at 6.27 Å", "energy_meV_per_magnetic_atom": -413}, {"order": "parallel spins (1.0 μB on Mo)", "energy_meV_per_magnetic_atom": 0}]}, "structure": {"cell": {"a": 6.579, "b": 6.75, "c": 12.799, "beta": 99.83}, "sites": [["Mo", "4g", 0.069, 0.1218, 0.1441], ["Se", "4g", 0.1673, 0.3909, 0.2929], ["Br", "4g", 0.1501, 0.2022, 0.5433], ["Br", "4g", 0.2554, 0.0805, 0.8067], ["Br", "4g", 0.3673, 0.2905, 0.0737]], "relaxed_in": "r²SCAN+U+rVV10 (U = 2.7 eV on Mo)", "starting_structure": "a calculated one from the Open Quantum Materials Database"}, "ground_state": {"method": "r²SCAN+U+rVV10", "program": "dft", "energy_above_hull_meV_per_atom": 160}, "notes_on_the_results": {"notes": ["By their coarse meshes of k-points, the list's energies can be several meV off.", "The runs in the list of orders had another structure, spin state or filling of the orbitals than the ground state, so their energies don't measure the coupling of its spins.", "Spins are opposed in all of the Mo–Mo pairs at 3.00 Å and in none at 4.00 Å.", "This is the lowest state found from 29 collinear starts. The list's distances and energies, per Mo, are from rougher runs with fewer k-points, on one structure close to the final one. With the two compared states relaxed and with the full k-points, this state lies 118 meV per Mo below parallel spins. The list leaves out further states, from −411 up.", "Parallel spins gain 141 meV per Mo when they are relaxed from the opposed order's symmetrised structure, with the net moment held at 12 μB in the primitive cell, instead of the 4.0 that they had reached freely. That shifts atoms by up to 1.81 Å, and the gain includes any tilts or other moves that come with it. The comparison of the orders is with that state.", "The electrons with a U may settle in several states, and this is the lowest that a search found in this cell.", "A U works against bonds between atoms of Mo or W, and favours moments in their place. In our tests the U stretched the Mo–Mo pairs of four halides 0.6 to 0.7 Å beyond their measured lengths, which r²SCAN alone missed by 0.2 to 0.3. It stretched two other crystals' by 0.2, and left several as they were. In this crystal, atoms of Mo or W have moments, and their polyhedra share edges or faces. Not all such neighbours really bond. But if these do, their moments, their couplings and the gap may be false, and a form with shorter bonds may be more stable.", "The gap in r²SCAN+U+rVV10 may be too narrow, but a U on Mo or W can also open a gap in a crystal that is really a metal."]}}